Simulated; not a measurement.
{"material": "amorphous SiO₂/largely crystalline HfO₂ with an oxide layer of 75% Ti and 25% Ce", "family": "dipole layers between amorphous silica and largely crystalline hafnia", "design": {"dopant": "Ti", "codopant": "Ce", "share": 25}, "added_cations_1e14_per_cm2": {"Ce": 1.81, "Ti": 5.44}, "method": "Learned potentials made this structure. NEP89 quenched the two films, and PET-MAD relaxed them, and then, with every mass set to 25 u, melted the middle of the stack at 5000 K, held it at 3200 K for 4.5 ps, cooled it to 1400 K in 9 ps and then to 100 K, and relaxed it. r²SCAN at 500 eV (PAW, Γ point, dipole correction) then relaxed it for up to 12 steps, towards 0.12 eV/Å. Atoms tagged 0 stayed where the potentials put them, and those tagged 2 moved as one body. The undoped stacks' and crystalline oxides' values were calculated beforehand in the DFT code, with the same PAW files. A threshold shift is the vacuum step of a blank, which is the same stack with a layer of HfO₂, less this stack's.", "check_against_measurements": "This method missed its check: for six elements, differences between mean shifts were 0.32 V off, where 0.25 was allowed and predicting no change gives 0.44. That supports a large change's direction, and not its size. The other quantities are unchecked. No measured shift was compared for Ce. Measured with Ti alone, in other stacks: about +0.25 V for 1 nm of its oxide (Maeng et al., Applied Physics Letters 96, 082905, 2010).", "limits": "There is no silicon channel, gate metal or fixed charge, and the layer was put at the interface by hand. The potentials have no explicit long-range electrostatics. PET-MAD's energies favour large dipoles more than r²SCAN's do, so it probably exaggerates differences between layers. The slab's free faces can set its gap. The melt's height is fixed by an assumed volume for each oxide, which the added thickness mostly repeats.", "note": "This is one small glass. Its step scatters from glass to glass by 0.6 to 1.2 V, depending on the layer, so only the mean of many is a prediction. A state's shares are as the DFT code divides it among the atoms, and another division would give other shares.", "zero_of_the_shifts": "The blank only adds HfO₂ to HfO₂, which should shift nothing, yet its vacuum step lies 0.26 ± 0.05 V from that of the stack with no layer, for an unknown cause. So the zero of these shifts is unsure by about that much, and those from the blank were mostly more negative than the measured ones.", "threshold_shift_of_all_cells_V": {"mean": -0.278, "standard_error": 0.061, "cells": 122, "mean_from_the_stack_with_no_layer": -0.015}, "r2SCAN": {"vacuum_step_hafnia_less_silica_eV": -0.991, "slab_gap_eV": 0.596, "highest_filled_state_shares": {"O": 0.94, "Si": 0.0, "Hf": 0.05, "Ti": 0.0, "Ce": 0.0}, "lowest_empty_state_shares": {"O": 0.05, "Si": 0.0, "Hf": 0.0, "Ti": 0.0, "Ce": 0.95}, "threshold_shift_V": 0.257, "largest_force_left_eV_per_angstrom": 0.073, "dopants": {"Ce": {"effective_coordination_number": 4.81, "oxygen_bond_angstrom": 2.248, "share_of_its_oxygens_on_Si": 0.75, "share_of_its_oxygens_on_Hf": 0.5}, "Ti": {"effective_coordination_number": 4.37, "oxygen_bond_angstrom": 1.863, "share_of_its_oxygens_on_Si": 0.42, "share_of_its_oxygens_on_Hf": 0.5}}, "Si_O_Si_bridges": 39, "oxygens_on_one_Si": 19, "O_O_bonds": 0}, "structure_from_the_learned_potentials": {"cell_angstrom": [10.5, 10.5, 29.0], "elements": "O O Si O O O O O O O Si O O O Si Si O O Si Si O O Si Si O O Si O Si Si O Si Si Si Si Si O Si Si O Si O Si O O O O O Si O O O O O O Si O O O O O O O Si O O Si O O O O O O Hf Hf Hf O O O Hf O O O O O Hf O O O Hf Hf Hf O O O Hf O O O O O Hf O O O O O O O Hf O O O O Hf O Hf O O Hf Hf O O O Hf O O O O O Hf O Hf Hf Hf Hf O Hf O O O Hf O Hf Ti O O O O O O O Ti O O Ti O Ti Ti O Ce O O O O Ti O Ce", "tags": "101000101101001011110110100000111000111111111010111100001000001000010111221122212111221111121222212112122121221211111212211122222221111211122221111111111111111111111111", "positions_angstrom": [[8.397, 8.721, 10.103], [10.096, 2.97, 6.143], [1.028, 9.735, 11.237], [10.276, 7.886, 8.266], [8.275, 9.634, 7.622], [0.673, 5.413, 7.384], [8.574, 5.255, 10.196], [6.567, 9.819, 5.478], [1.251, 6.365, 9.822], [8.124, 10.168, 12.365], [7.968, 6.648, 6.492], [4.173, 10.246, 16.23], [10.433, 0.871, 7.687], [6.603, 4.826, 8.484], [2.561, 3.169, 16.504], [10.237, 1.318, 6.132], [3.202, 0.479, 13.481], [8.88, 3.805, 16.176], [7.646, 3.304, 12.388], [1.933, 5.282, 10.844], [8.426, 7.992, 5.636], [3.489, 1.779, 11.165], [5.76, 9.535, 16.234], [3.906, 7.888, 8.042], [3.45, 6.479, 11.097], [9.047, 0.356, 5.508], [1.273, 0.52, 8.518], [5.052, 3.951, 6.662], [8.095, 9.594, 6.01], [8.754, 8.41, 8.574], [6.594, 3.958, 11.285], [3.617, 8.138, 10.996], [3.154, 2.606, 9.803], [2.573, 0.771, 5.978], [4.541, 2.48, 7.113], [5.128, 10.182, 6.143], [2.37, 8.924, 11.552], [7.882, 4.661, 15.223], [8.699, 8.833, 11.695], [8.296, 7.508, 12.581], [6.961, 5.094, 10.077], [4.841, 8.269, 12.071], [2.492, 1.446, 12.408], [2.938, 4.173, 10.153], [10.151, 5.405, 18.182], [2.347, 10.496, 7.414], [8.228, 4.413, 13.566], [4.578, 6.407, 7.893], [9.575, 3.975, 10.171], [0.512, 4.218, 10.851], [6.219, 6.367, 10.686], [8.933, 2.983, 11.371], [7.896, 7.128, 8.061], [5.435, 1.147, 6.825], [3.135, 2.264, 6.317], [9.962, 4.317, 7.105], [7.079, 2.13, 13.341], [4.354, 2.448, 8.719], [2.32, 7.533, 7.803], [6.473, 6.124, 6.134], [8.878, 5.3, 6.382], [1.109, 0.936, 5.297], [4.039, 8.558, 9.506], [0.96, 6.769, 8.278], [9.624, 3.639, 8.552], [4.681, 8.892, 7.028], [5.628, 5.337, 7.285], [1.822, 1.904, 9.176], [3.78, 10.468, 5.219], [10.328, 8.866, 11.805], [1.134, 3.558, 15.791], [0.926, 9.933, 9.633], [5.78, 5.694, 21.771], [7.034, 2.192, 23.352], [8.209, 0.499, 14.188], [5.918, 2.127, 19.618], [8.503, 5.696, 21.957], [5.78, 2.193, 21.77], [5.742, 0.443, 23.727], [8.566, 0.565, 18.34], [5.741, 7.449, 23.726], [9.449, 9.231, 18.387], [2.037, 9.227, 17.991], [2.451, 5.665, 18.395], [0.488, 3.945, 23.718], [9.619, 7.445, 22.245], [1.805, 3.865, 20.193], [9.91, 7.317, 20.033], [7.213, 7.614, 19.396], [3.369, 0.377, 18.362], [8.979, 7.138, 18.294], [7.037, 9.191, 23.352], [7.159, 0.388, 19.832], [3.255, 2.195, 21.966], [5.783, 9.19, 21.769], [9.617, 3.944, 22.244], [0.488, 0.444, 23.719], [5.043, 6.272, 17.864], [8.504, 9.194, 21.958], [5.194, 3.98, 19.99], [0.162, 6.535, 14.355], [4.367, 7.447, 22.256], [4.65, 7.38, 20.149], [8.184, 7.443, 23.775], [2.929, 3.945, 23.778], [4.498, 9.152, 18.391], [5.741, 3.947, 23.727], [9.672, 3.76, 20.07], [8.182, 3.945, 23.771], [1.779, 9.193, 23.352], [10.074, 2.227, 17.996], [0.487, 7.444, 23.719], [1.908, 0.488, 19.775], [6.382, 0.135, 15.123], [5.954, 5.84, 19.564], [1.087, 0.792, 15.923], [0.87, 2.26, 19.655], [0.53, 5.689, 21.762], [7.557, 2.552, 18.514], [1.781, 5.692, 23.351], [7.036, 5.695, 23.352], [1.883, 7.587, 19.955], [4.567, 0.548, 20.084], [2.337, 2.343, 17.928], [9.618, 0.445, 22.246], [3.252, 9.197, 21.966], [2.928, 0.445, 23.781], [3.253, 5.696, 21.965], [0.527, 2.192, 21.764], [8.184, 0.443, 23.774], [4.368, 0.445, 22.258], [9.891, 0.563, 20.058], [4.778, 6.078, 15.851], [0.67, 9.255, 19.579], [6.038, 9.205, 19.61], [4.369, 3.947, 22.255], [1.769, 5.422, 12.474], [3.241, 7.456, 18.432], [4.989, 1.757, 17.832], [0.529, 9.19, 21.764], [8.5, 2.194, 21.958], [1.781, 2.194, 23.35], [2.927, 7.445, 23.78], [1.034, 5.624, 19.698], [8.936, 3.926, 18.367], [3.785, 4.234, 16.311], [5.013, 5.895, 13.807], [9.764, 1.988, 14.176], [6.33, 4.336, 15.615], [8.915, 9.086, 14.731], [2.967, 6.959, 16.209], [7.682, 5.317, 18.544], [2.588, 0.043, 15.147], [1.994, 2.811, 13.093], [3.289, 2.01, 15.548], [10.235, 2.017, 15.956], [5.608, 8.0, 15.788], [1.237, 7.442, 15.634], [5.11, 6.488, 12.145], [8.727, 0.91, 16.267], [5.386, 2.262, 15.734], [1.746, 8.977, 14.828], [6.762, 9.786, 17.542], [1.137, 0.695, 11.897], [8.038, 6.275, 15.455], [8.973, 7.404, 14.294], [10.457, 7.547, 16.828], [0.483, 4.141, 13.473]]}, "structure_after_r2SCAN": {"cell_angstrom": [10.5, 10.5, 29.0], "elements": "O O Si O O O O O O O Si O O O Si Si O O Si Si O O Si Si O O Si O Si Si O Si Si Si Si Si O Si Si O Si O Si O O O O O Si O O O O O O Si O O O O O O O Si O O Si O O O O O O Hf Hf Hf O O O Hf O O O O O Hf O O O Hf Hf Hf O O O Hf O O O O O Hf O O O O O O O Hf O O O O Hf O Hf O O Hf Hf O O O Hf O O O O O Hf O Hf Hf Hf Hf O Hf O O O Hf O Hf Ti O O O O O O O Ti O O Ti O Ti Ti O Ce O O O O Ti O Ce", "tags": "101000101101001011110110100000111000111111111010111100001000001000010111221122212111221111121222212112122121221211111212211122222221111211122221111111111111111111111111", "positions_angstrom": [[8.362, 8.738, 10.073], [10.096, 2.97, 6.143], [1.008, 9.694, 11.217], [10.276, 7.886, 8.266], [8.275, 9.634, 7.622], [0.673, 5.413, 7.384], [8.654, 5.364, 10.137], [6.567, 9.819, 5.478], [1.254, 6.384, 9.822], [8.075, 10.278, 12.199], [7.968, 6.648, 6.492], [4.254, 10.272, 15.921], [10.433, 0.871, 7.687], [6.603, 4.826, 8.484], [2.663, 3.207, 16.205], [10.237, 1.318, 6.132], [3.318, 0.437, 13.284], [9.011, 3.858, 15.953], [7.646, 3.488, 12.331], [2.003, 5.306, 10.792], [8.426, 7.992, 5.636], [3.512, 1.769, 11.079], [5.838, 9.581, 15.968], [3.906, 7.888, 8.042], [3.525, 6.46, 10.963], [9.047, 0.356, 5.508], [1.273, 0.52, 8.518], [5.052, 3.951, 6.662], [8.095, 9.594, 6.01], [8.754, 8.41, 8.574], [6.602, 4.221, 11.274], [3.6, 8.128, 10.961], [3.137, 2.609, 9.752], [2.573, 0.771, 5.978], [4.541, 2.48, 7.113], [5.128, 10.182, 6.143], [2.3, 8.805, 11.532], [7.975, 4.762, 15.114], [8.641, 8.888, 11.648], [8.184, 7.588, 12.541], [7.038, 5.258, 9.998], [4.813, 8.253, 12.042], [2.516, 1.434, 12.308], [2.938, 4.176, 10.071], [10.243, 5.467, 17.807], [2.347, 10.496, 7.414], [8.296, 4.569, 13.461], [4.578, 6.407, 7.893], [9.596, 4.037, 10.14], [0.529, 4.258, 10.841], [6.319, 6.593, 10.478], [8.884, 3.077, 11.304], [7.896, 7.128, 8.061], [5.435, 1.147, 6.825], [3.135, 2.264, 6.317], [9.962, 4.317, 7.105], [7.05, 2.314, 13.272], [4.354, 2.448, 8.719], [2.32, 7.533, 7.803], [6.473, 6.124, 6.134], [8.878, 5.3, 6.382], [1.109, 0.936, 5.297], [4.02, 8.603, 9.488], [0.96, 6.769, 8.278], [9.624, 3.639, 8.552], [4.681, 8.892, 7.028], [5.628, 5.337, 7.285], [1.791, 1.921, 9.156], [3.78, 10.468, 5.219], [10.266, 8.888, 11.796], [1.215, 3.609, 15.551], [0.931, 9.917, 9.618], [5.923, 5.727, 21.404], [7.178, 2.225, 22.985], [8.273, 0.603, 13.993], [6.043, 2.16, 19.268], [8.646, 5.729, 21.59], [5.924, 2.226, 21.403], [5.886, 0.476, 23.36], [8.682, 0.588, 18.07], [5.884, 7.482, 23.36], [9.573, 9.262, 18.032], [2.157, 9.255, 17.628], [2.488, 5.729, 17.942], [0.631, 3.978, 23.352], [9.762, 7.477, 21.878], [1.988, 3.916, 19.802], [10.033, 7.357, 19.652], [7.327, 7.639, 19.025], [3.49, 0.395, 18.038], [9.067, 7.178, 17.918], [7.18, 9.224, 22.985], [7.27, 0.406, 19.52], [3.398, 2.228, 21.6], [5.926, 9.222, 21.402], [9.76, 3.977, 21.877], [0.632, 0.477, 23.352], [5.143, 6.283, 17.538], [8.648, 9.226, 21.592], [5.313, 4.005, 19.63], [0.157, 6.548, 14.054], [4.51, 7.48, 21.89], [4.776, 7.42, 19.783], [8.327, 7.476, 23.408], [3.072, 3.978, 23.412], [4.632, 9.167, 17.994], [5.884, 3.98, 23.36], [9.884, 3.841, 19.724], [8.325, 3.977, 23.404], [1.923, 9.226, 22.985], [10.213, 2.263, 17.696], [0.63, 7.477, 23.352], [2.039, 0.5, 19.439], [6.439, 0.231, 14.878], [6.081, 5.862, 19.229], [1.146, 0.803, 15.634], [1.041, 2.301, 19.329], [0.674, 5.721, 21.396], [7.713, 2.587, 18.258], [1.924, 5.725, 22.984], [7.179, 5.727, 22.985], [2.01, 7.606, 19.607], [4.697, 0.564, 19.712], [2.476, 2.358, 17.608], [9.761, 0.478, 21.879], [3.396, 9.23, 21.599], [3.071, 0.478, 23.414], [3.396, 5.729, 21.598], [0.67, 2.225, 21.398], [8.327, 0.476, 23.407], [4.512, 0.478, 21.891], [10.027, 0.583, 19.71], [4.901, 6.142, 15.558], [0.785, 9.274, 19.226], [6.149, 9.221, 19.26], [4.512, 3.98, 21.888], [1.912, 5.418, 12.42], [3.345, 7.484, 18.1], [5.136, 1.79, 17.453], [0.673, 9.223, 21.397], [8.644, 2.226, 21.591], [1.925, 2.227, 22.984], [3.07, 7.478, 23.413], [1.133, 5.645, 19.328], [9.068, 3.976, 18.048], [3.894, 4.246, 15.948], [5.245, 5.791, 13.56], [9.801, 2.086, 13.94], [6.441, 4.379, 15.472], [8.977, 9.208, 14.536], [3.101, 7.01, 15.805], [7.79, 5.322, 18.238], [2.649, -0.007, 14.911], [2.025, 2.798, 12.984], [3.342, 2.026, 15.248], [10.339, 2.043, 15.732], [5.727, 8.063, 15.452], [1.338, 7.43, 15.272], [5.232, 6.503, 11.96], [8.799, 0.99, 16.012], [5.428, 2.327, 15.373], [1.761, 8.987, 14.47], [6.889, 9.815, 17.231], [1.155, 0.658, 11.865], [8.148, 6.363, 15.441], [9.019, 7.5, 14.188], [10.543, 7.608, 16.431], [0.51, 4.173, 13.333]]}, "run_times": ["melt and quench of 2 cells with the learned potential PET-MAD, 64 runs (168 atoms): 2,931 to 5,860 s each on 4 vCPUs (AMD EPYC).", "r²SCAN relaxation, 128 runs (168 atoms): 215 to 11,271 s each on 16 vCPUs (AMD EPYC, Intel Xeon).", "HSE06 single point, 4 runs (168 atoms): 455 to 694 s each on 16 vCPUs (AMD EPYC)."]}